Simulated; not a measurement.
{"formula": "LaMg2Cu", "space_group": "Cmcm", "property": "relaxed structure and formation energy", "method": {"name": "r²SCAN", "program": "dft", "known_error": "On alloys and other crystals with few anions or none in our tests, it missed measured formation enthalpies by 0.05 eV per atom and volumes by 1.5% on average. Its competing phases and elements may have used one too. Put on one zero, their energies agreed within 0.13 meV per atom in nine of ten, but about one magnetic run in fifty ended in another state."}, "notes": ["A learned potential took the relaxation's first steps, and DFT finished it. No distortion of lower symmetry was looked for, except any that an order of spins or orbitals brings, so the crystal may be unstable against one.", "The hull is built from a list of measured and predicted phases of these elements, in the same method. Most of those were relaxed by a learned potential and then loosely by DFT, which in a few left the potential's cell as it was.", "In our tests the cohesive energies of 22 transition metals missed by 0.4 eV per atom on average, and a compound carries its elements' errors in proportion.", "The states at the Fermi level are averaged over about 0.1 eV.", "The formation energy is relative to double hcp La, hcp Mg and fcc Cu.", "Our list of phases has no other structure of this formula, so none was compared."], "values": {"formation_energy_eV_per_atom": -0.171, "energy_above_hull_meV_per_atom": 0, "cohesive_energy_eV_per_atom": 2.98, "band_gap_eV": 0.0, "states_at_fermi_level_per_eV_per_atom": 0.53, "unenhanced_sommerfeld_coefficient_mJ_per_K2_per_mol_of_atoms": 1.24, "density_g_per_cm3": 4.45, "volume_Å3_per_atom": 23.42, "magnetic_order": "none", "dimensions_of_bonding": 3, "is_polar": false, "nearest_neighbours_Å": {"Mg–Cu": 2.73, "La–Cu": 2.91}, "neighbours": {"La": "3 Cu (1 at 2.91 and 2 at 3.15 Å) and 10 Mg (2 at 3.38, 4 at 3.47 and 4 at 3.51 Å)", "Mg": "3 Cu (1 at 2.73 and 2 at 2.88 Å), 4 Mg (2 at 3.12, 1 at 3.16 and 1 at 3.28 Å) and 5 La (1 at 3.38, 2 at 3.47 and 2 at 3.51 Å)", "Cu": "6 Mg (2 at 2.73 and 4 at 2.88 Å) and 3 La (1 at 2.91 and 2 at 3.15 Å)"}, "lowest_mixture_of_other_formulas": [{"formula": "LaMg3", "space_group": "Fm-3m", "share_of_atoms": 0.636, "formation_energy_eV_per_atom": -0.152, "structure_is_from": "the Materials Project"}, {"formula": "LaCu2", "space_group": "P6/mmm", "share_of_atoms": 0.204, "formation_energy_eV_per_atom": -0.195, "structure_is_from": "the Materials Project"}, {"formula": "LaMgCu5", "space_group": "Pnma", "share_of_atoms": 0.159, "formation_energy_eV_per_atom": -0.171, "structure_is_from": "Alexandria"}], "energy_above_that_mixture_meV_per_atom": -7}, "structure": {"cell": {"a": 4.526, "b": 10.195, "c": 8.119}, "sites": [["La", "4c", 0, 0.0523, 0.25], ["Mg", "8f", 0, 0.3454, 0.0552], ["Cu", "4c", 0, 0.7666, 0.25]], "relaxed_in": "r²SCAN", "before_relaxation": {"source": "a calculated one from the Open Quantum Materials Database", "space_group": "Cmcm", "cell": {"a": 4.488, "b": 10.24, "c": 8.117}, "sites": [["La", "4c", 0, 0.0544, 0.25], ["Mg", "8f", 0, 0.3476, 0.0554], ["Cu", "4c", 0, 0.7671, 0.25]]}}, "notes_on_the_results": {"notes": ["The relaxed crystal is itself among the listed phases, one from OQMD.", "No lower state came from starting with parallel or opposed spins."]}, "run_times": {"relaxation_and_ground_state": ["The learned potential PET-MAD, first guess at the structure, which DFT may not use (8 atoms): 16 s on 4 vCPUs (AMD EPYC).", "r²SCAN single point, 8 runs (8 atoms): from 13 s (75 k-points, spin-polarised) to 31 s (240 k-points, spin-polarised, light settings) on 4 vCPUs (AMD EPYC), summing to 2.9 min.", "r²SCAN single point, 4 runs (16 atoms, spin-polarised, light settings): from 15 s (120 k-points) to 22 s (128 k-points) on 16 vCPUs (AMD EPYC), summing to 74 s.", "r²SCAN relaxation (8 atoms, 240 k-points, 5 steps): 13 s on 16 vCPUs (AMD EPYC).", "r²SCAN single point with band energies (8 atoms, 240 k-points, bands at 222 k-points): 11 s on 16 vCPUs (AMD EPYC).", "Together these used 39 vCPU-minutes."]}}